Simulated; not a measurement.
{"material": "P6₃/mmc Hf(10-10) on P4₂/n Nb₃Si(120)", "family": "joints between two conductors", "design": {"substrate": "Nb3Si", "film": "Hf", "fit": 1}, "method": "One abrupt interface between two stoichiometric slabs in vacuum, at 0 K, with the film strained to the substrate. Indices are on the axes of each space group's standard setting. Each crystal was relaxed beforehand in r²SCAN+rVV10 in VASP. The learned potential PET-MAD ranked its faces and endings, and with D3 chose the arrangement, and but for magnetic metals and some other magnets set the film's thinning and inner displacements and each slab's far face, which DFT holds as they are. r²SCAN+rVV10 in our DFT code (PAW, 480 eV, dipole correction) relaxed up to 6 Å on each side of the interface, and the same atoms of each slab alone, for up to three pairs of endings. The values are those of the pair with the highest work of separation less the cost of its two cuts, which is the potential's less what the bare slabs gain in DFT.", "check_against_measurements": {"summary": "The works were compared with published values for 30 pairs. The 6 pairs of solid elements, whose values rest on estimated surface energies, were 0.27 J/m² off (root mean square), but the 24 of a metal on a carbide, nitride or boride, mostly measured as liquid drops and then raised by 28% (the median by which the solid metals' calculated surface energies exceed their liquids' measured surface tensions), were 1.3 J/m² too high on average, and their differences hardly beat predicting none (1.15 against 1.26 J/m²). The work functions of 41 faces, nearly all of elements, were 0.31 eV off, and 0.11 eV too low on average. Works between other compounds, and the distance, are unchecked. About a fifth of the library was added after this comparison: most of its magnets, ordered alloys and semimetals, every crystal of over 24 atoms, and those with Pr, Nd or a noble gas.", "properties": {"work of separation": {"bar": "missed, with an error in a change of 1.18 J/m², against a bar of 0.45 and 1.44 for predicting no change", "least_change_taken_as_resolved": "1.45 J/m²"}, "contact potential": {"bar": "missed, with an error in a change of 0.41 eV, against a bar of 0.30 and 0.82 for predicting no change", "least_change_taken_as_resolved": "0.45 eV"}}}, "warnings": ["Only those faces of Nb₃Si that have small cells were tried, so it may have one of lower energy.", "Nothing tests how far the two crystals would react in time, or whether this interface could be grown. Other faces, endings or oxygen contents can give very different values."], "substrate": {"formula": "Nb3Si", "space_group": "P4_2/n", "lattice_lengths_A": [10.206, 10.206, 5.192], "face": "(120)", "cells_in_the_ending": 1, "outer_planes_before_relaxing": "NbSi, Nb₄Si at 0.5 Å, Nb₄Si at 0.8 Å, Nb₂Si at 1.3 Å (the cut goes through a plane of Nb₂Si, and leaves it partly filled, with NbSi)", "on_the_relaxed_bare_face": "each element's outermost atom lies at a depth of 0.0 Å for Si and 0.3 Å for Nb", "bare_work_function_eV": 4.34}, "film": {"formula": "Hf", "space_group": "P6_3/mmc", "lattice_lengths_A": [3.183, 3.183, 5.022], "face": "(10-10)", "cells_in_the_ending": 1, "outer_planes_before_relaxing": "Hf, Hf at 0.9 Å, Hf at 2.8 Å", "note": "The lattice lengths are the unstrained crystal's, and the bare levels the strained film's.", "bare_work_function_eV": 4.05}, "fit": "7 cells of Hf(10-10) on 1 of Nb₃Si(120), with [0001] along [001], in 118.5 Å² and 166 atoms; the film is strained by +3.4% and +2.4% in the plane and −1.2% along its normal", "values": {"work_of_separation_J_per_m2": 4.41, "shortest_distance_across_A": 2.64, "contact_potential_eV": -0.29}, "standard_errors": {"work_of_separation_J_per_m2": 0.06, "contact_potential_eV": 0.13, "shortest_distance_across_A": 0.1}, "definitions": {"work_of_separation_J_per_m2": "The energy to part the interface into two relaxed slabs, with the film still strained.", "shortest_distance_across_A": "The shortest distance between an atom of the substrate and one of the film.", "contact_potential_eV": "The film's work function less the substrate's, on the bare faces that join.", "standard_errors": "Rough allowances for tied endings, a field in a slab, charge in r²SCAN's bands or a semimetal's gap on the k-mesh. They aren't statistical, and leave out the method's own error."}, "search": ["the learned potential PET-MAD, with D3's dispersion, relaxed 30 placings of 3 pairs of endings, and has a work of separation of 4.61 J/m² for this one", "Nb₃Si ends, before relaxing and in one cell of its face, in NbSi, Nb₄Si at 0.5 Å, Nb₄Si at 0.8 Å, Nb₂Si at 1.3 Å (the cut goes through a plane of Nb₂Si, and leaves it partly filled, with NbSi)", "Hf ends, before relaxing and in one cell of its face, in Hf, Hf at 0.9 Å, Hf at 2.8 Å"], "other_endings": ["in the same DFT with Nb₃Si ending in Nb₂Si, Nb₄Si at 0.6 Å, Nb₄Si at 0.8 Å, Nb₂Si at 1.4 Å, which ranks 0.06 J/m² behind: contact potential −0.27 eV and work of separation 4.30 J/m², with a bare work function of 4.32 eV for Nb₃Si and Hf–Nb nearest across (its joined cell's furthest atom, of Hf, moved 0.97 Å)", "in the same DFT with Nb₃Si ending in Nb, Nb₂Si at 0.9 Å, Nb₄Si at 1.4 Å, Nb₄Si at 1.7 Å (the cut goes through a plane of Nb₂Si, and leaves it partly filled, with Nb), which ranks 0.11 J/m² behind: contact potential −0.02 eV and work of separation 4.30 J/m², with a bare work function of 4.07 eV for Nb₃Si and Hf–Nb nearest across (its joined cell's furthest atom, of Hf, moved 0.54 Å)", "another pair of endings ties with the first, in this ranking or in the potential's alone, so its values could have come first"], "bonding": "shortest distance across 2.64 Å (Hf–Si, the film's atom first); contacts within 1.17 times their covalent radii and 0.7 Å of both atoms' shortest: Hf–Si 11.0 per nm² at 2.64–3.04 Å, Hf–Nb 32.1 per nm² at 2.75–3.54 Å", "structure": {"cell_A": [[5.192, 0.0, 0.0], [0.0, 22.822, 0.0], [0.0, 0.0, 40.32]], "symbols": "Nb Nb Nb Si Nb Nb Nb Nb Si Si Nb Nb Nb Nb Si Nb Nb Nb Nb Si Nb Nb Nb Nb Si Si Nb Nb Nb Nb Si Nb Nb Nb Nb Si Nb Nb Nb Nb Si Si Nb Nb Nb Nb Si Nb Nb Nb Nb Si Nb Nb Nb Nb Si Si Nb Nb Nb Nb Si Nb Nb Nb Nb Si Nb Nb Nb Nb Si Si Nb Nb Nb Nb Si Nb Nb Nb Nb Si Nb Nb Nb Nb Si Si Nb Nb Nb Nb Si Nb Hf Hf Hf Hf Hf Hf Hf Hf Hf Hf Hf Hf Hf Hf Hf Hf Hf Hf Hf Hf Hf Hf Hf Hf Hf Hf Hf Hf Hf Hf Hf Hf Hf Hf Hf Hf Hf Hf Hf Hf Hf Hf Hf Hf Hf Hf Hf Hf Hf Hf Hf Hf Hf Hf Hf Hf Hf Hf Hf Hf Hf Hf Hf Hf Hf Hf Hf Hf Hf Hf", "substrate_atoms": 96, "positions_from_the_learned_potential_A": [[2.38, 0.78, 7.23], [2.79, 8.15, 8.15], [0.1, 17.36, 8.01], [1.28, 10.24, 7.64], [1.18, 3.23, 8.11], [3.92, 10.74, 8.16], [5.05, 0.51, 8.25], [2.61, 18.75, 8.33], [3.99, 13.29, 8.13], [3.75, 2.79, 8.25], [5.05, 20.27, 8.32], [2.86, 15.63, 8.4], [4.08, 5.34, 8.55], [1.42, 12.72, 8.57], [1.51, 5.79, 8.67], [2.36, 21.54, 8.95], [0.13, 7.99, 9.04], [0.1, 14.9, 9.83], [2.45, 1.2, 9.98], [1.55, 17.03, 10.04], [1.39, 10.21, 10.26], [4.09, 17.5, 10.44], [2.75, 7.28, 10.58], [5.11, 2.66, 10.51], [3.75, 20.03, 10.53], [3.98, 9.64, 10.54], [2.68, 4.13, 10.59], [5.01, 22.33, 10.68], [3.8, 12.22, 10.63], [1.17, 19.47, 10.84], [1.16, 12.64, 11.14], [0.19, 5.6, 11.14], [2.55, 14.79, 11.26], [2.51, 21.72, 12.16], [0.15, 8.09, 12.19], [1.15, 1.08, 12.26], [1.18, 17.0, 12.52], [3.77, 1.47, 12.73], [5.02, 14.19, 12.77], [2.67, 9.56, 12.79], [4.05, 4.03, 12.79], [3.74, 16.51, 12.9], [5.12, 10.98, 12.9], [2.77, 6.35, 12.92], [4.02, 19.07, 12.96], [1.42, 3.54, 13.17], [1.45, 19.45, 13.45], [2.42, 12.48, 13.49], [0.07, 21.62, 13.56], [0.07, 5.76, 14.41], [2.42, 14.91, 14.48], [1.45, 7.93, 14.52], [1.42, 1.02, 14.8], [4.01, 8.31, 14.99], [2.77, 21.0, 15.11], [5.12, 16.4, 15.09], [3.74, 10.88, 15.02], [4.05, 0.5, 15.21], [2.67, 17.83, 15.19], [5.03, 13.2, 15.2], [3.75, 3.08, 15.21], [1.18, 10.38, 15.37], [1.13, 3.48, 15.7], [0.19, 19.34, 15.81], [2.5, 5.66, 15.83], [2.55, 12.61, 16.64], [0.19, 21.77, 16.92], [1.18, 14.76, 16.83], [1.18, 7.9, 17.09], [3.81, 15.12, 17.38], [5.0, 5.07, 17.29], [2.61, 0.41, 17.35], [4.07, 17.73, 17.35], [3.76, 7.37, 17.44], [5.02, 1.93, 17.42], [2.75, 19.99, 17.65], [4.06, 9.95, 17.39], [1.43, 17.19, 17.71], [1.54, 10.38, 17.88], [2.4, 3.39, 18.01], [0.12, 12.5, 18.08], [0.04, 19.41, 19.14], [2.38, 5.75, 18.95], [1.48, 21.53, 19.42], [1.52, 14.7, 19.42], [4.06, 22.12, 19.44], [2.86, 11.89, 19.53], [5.05, 7.05, 19.71], [3.63, 1.84, 19.71], [4.18, 14.16, 19.86], [2.64, 8.62, 19.58], [5.01, 4.08, 19.74], [3.89, 16.82, 19.76], [1.04, 1.24, 19.64], [1.25, 17.26, 20.29], [0.12, 9.91, 19.93], [4.92, 8.5, 33.09], [2.33, 6.87, 32.29], [4.92, 6.87, 30.5], [2.33, 5.24, 29.64], [4.93, 8.5, 27.78], [2.33, 6.87, 26.91], [4.95, 6.86, 25.07], [2.36, 5.2, 24.22], [5.09, 8.52, 22.41], [2.36, 6.79, 21.65], [4.92, 11.76, 33.09], [2.33, 10.13, 32.29], [4.92, 10.13, 30.5], [2.33, 8.5, 29.64], [4.93, 11.76, 27.78], [2.33, 10.13, 26.91], [4.84, 10.13, 25.02], [2.36, 8.47, 24.29], [0.15, 12.21, 21.52], [2.66, 10.34, 21.88], [4.92, 15.02, 33.09], [2.33, 13.39, 32.29], [4.92, 13.39, 30.5], [2.33, 11.76, 29.64], [4.93, 15.02, 27.78], [2.33, 13.39, 26.91], [4.72, 13.42, 24.86], [2.1, 11.75, 24.36], [0.15, 15.26, 22.18], [2.73, 13.53, 22.02], [4.92, 18.28, 33.09], [2.33, 16.65, 32.29], [4.92, 16.65, 30.5], [2.33, 15.02, 29.64], [4.93, 18.28, 27.78], [2.33, 16.65, 26.91], [4.85, 16.72, 24.97], [2.09, 14.91, 24.51], [5.11, 18.4, 22.35], [2.78, 16.61, 22.35], [4.92, 21.54, 33.09], [2.33, 19.91, 32.29], [4.92, 19.91, 30.5], [2.33, 18.28, 29.64], [4.93, 21.54, 27.78], [2.33, 19.91, 26.91], [4.95, 19.98, 25.1], [2.3, 18.52, 24.28], [5.17, 21.4, 22.11], [2.64, 19.62, 21.03], [4.92, 1.98, 33.09], [2.33, 0.35, 32.29], [4.92, 0.35, 30.5], [2.33, 21.54, 29.64], [4.93, 1.98, 27.78], [2.33, 0.35, 26.91], [4.96, 0.34, 24.93], [2.38, 21.46, 24.14], [5.01, 2.01, 22.23], [2.53, 0.25, 21.73], [4.92, 5.24, 33.09], [2.33, 3.61, 32.29], [4.92, 3.61, 30.5], [2.33, 1.98, 29.64], [4.93, 5.24, 27.78], [2.33, 3.61, 26.91], [4.96, 3.59, 25.07], [2.38, 2.05, 24.18], [4.96, 5.23, 22.39], [2.35, 3.6, 21.35]], "relaxed_positions_A": [[2.38, 0.78, 7.23], [2.79, 8.15, 8.15], [0.1, 17.36, 8.01], [1.28, 10.24, 7.64], [1.18, 3.23, 8.11], [3.92, 10.74, 8.16], [5.05, 0.51, 8.25], [2.61, 18.75, 8.33], [3.99, 13.29, 8.13], [3.75, 2.79, 8.25], [5.05, 20.27, 8.32], [2.86, 15.63, 8.4], [4.08, 5.34, 8.55], [1.42, 12.72, 8.57], [1.51, 5.79, 8.67], [2.36, 21.54, 8.95], [0.13, 7.99, 9.04], [0.1, 14.9, 9.83], [2.45, 1.2, 9.98], [1.55, 17.03, 10.04], [1.39, 10.21, 10.26], [4.09, 17.5, 10.44], [2.75, 7.28, 10.58], [5.11, 2.66, 10.51], [3.75, 20.03, 10.53], [3.98, 9.64, 10.54], [2.68, 4.13, 10.59], [5.01, 22.33, 10.68], [3.8, 12.22, 10.63], [1.17, 19.47, 10.84], [1.16, 12.64, 11.14], [0.19, 5.6, 11.14], [2.55, 14.79, 11.26], [2.51, 21.72, 12.16], [0.15, 8.09, 12.19], [1.15, 1.08, 12.26], [1.18, 17.0, 12.52], [3.77, 1.47, 12.73], [5.02, 14.19, 12.77], [2.67, 9.56, 12.79], [4.05, 4.03, 12.79], [3.74, 16.51, 12.9], [5.12, 10.98, 12.9], [2.77, 6.35, 12.92], [4.02, 19.07, 12.96], [1.42, 3.54, 13.17], [1.45, 19.45, 13.45], [2.42, 12.48, 13.49], [0.07, 21.62, 13.56], [0.07, 5.76, 14.41], [2.42, 14.91, 14.48], [1.45, 7.93, 14.52], [1.42, 1.02, 14.8], [4.01, 8.29, 15.0], [2.76, 21.0, 15.12], [5.12, 16.39, 15.09], [3.74, 10.88, 15.03], [4.06, 0.48, 15.22], [2.68, 17.85, 15.2], [5.02, 13.21, 15.19], [3.73, 3.07, 15.23], [1.18, 10.38, 15.38], [1.11, 3.48, 15.71], [0.2, 19.36, 15.81], [2.5, 5.65, 15.84], [2.55, 12.61, 16.64], [0.18, 21.76, 16.97], [1.17, 14.76, 16.83], [1.16, 7.9, 17.09], [3.8, 15.12, 17.36], [4.98, 5.05, 17.31], [2.62, 0.39, 17.36], [4.08, 17.74, 17.36], [3.74, 7.36, 17.45], [5.02, 1.94, 17.43], [2.75, 19.98, 17.7], [4.08, 9.91, 17.42], [1.44, 17.19, 17.68], [1.55, 10.37, 17.88], [2.37, 3.39, 18.01], [0.14, 12.5, 18.07], [0.04, 19.42, 19.18], [2.35, 5.76, 18.99], [1.48, 21.53, 19.44], [1.53, 14.72, 19.42], [4.05, 22.16, 19.46], [2.86, 11.87, 19.52], [5.05, 7.13, 19.7], [3.66, 1.89, 19.73], [4.21, 14.14, 19.87], [2.6, 8.63, 19.61], [5.0, 4.14, 19.78], [3.84, 16.82, 19.76], [1.08, 1.26, 19.63], [1.21, 17.25, 20.3], [0.08, 9.98, 19.91], [4.94, 8.51, 33.09], [2.35, 6.88, 32.29], [4.94, 6.88, 30.5], [2.34, 5.25, 29.63], [4.95, 8.51, 27.77], [2.35, 6.88, 26.9], [4.98, 6.85, 25.06], [2.37, 5.21, 24.23], [5.2, 8.56, 22.39], [2.36, 6.75, 21.65], [4.94, 11.77, 33.09], [2.35, 10.14, 32.29], [4.94, 10.14, 30.5], [2.34, 8.51, 29.63], [4.95, 11.77, 27.77], [2.35, 10.14, 26.9], [4.87, 10.14, 24.99], [2.4, 8.46, 24.29], [0.13, 12.21, 21.62], [2.69, 10.37, 21.91], [4.94, 15.03, 33.09], [2.35, 13.4, 32.29], [4.94, 13.4, 30.5], [2.34, 11.77, 29.63], [4.95, 15.03, 27.77], [2.35, 13.4, 26.9], [4.72, 13.39, 24.83], [2.07, 11.8, 24.37], [0.11, 15.26, 22.21], [2.7, 13.57, 21.98], [4.94, 18.29, 33.09], [2.35, 16.66, 32.29], [4.94, 16.66, 30.5], [2.34, 15.03, 29.63], [4.95, 18.29, 27.77], [2.35, 16.66, 26.9], [4.94, 16.75, 24.95], [2.11, 14.89, 24.51], [5.1, 18.4, 22.36], [2.74, 16.63, 22.36], [4.94, 21.55, 33.09], [2.35, 19.92, 32.29], [4.94, 19.92, 30.5], [2.34, 18.29, 29.63], [4.95, 21.55, 27.77], [2.35, 19.92, 26.9], [4.96, 20.0, 25.07], [2.34, 18.55, 24.27], [5.18, 21.42, 22.09], [2.61, 19.61, 21.04], [4.94, 1.99, 33.09], [2.35, 0.36, 32.29], [4.94, 0.36, 30.5], [2.34, 21.55, 29.63], [4.95, 1.99, 27.77], [2.35, 0.36, 26.9], [4.98, 0.35, 24.91], [2.36, 21.47, 24.16], [5.0, 2.02, 22.24], [2.54, 0.26, 21.74], [4.94, 5.25, 33.09], [2.35, 3.62, 32.29], [4.94, 3.62, 30.5], [2.34, 1.99, 29.63], [4.95, 5.25, 27.77], [2.35, 3.62, 26.9], [4.98, 3.61, 25.05], [2.41, 2.06, 24.2], [4.97, 5.24, 22.4], [2.34, 3.59, 21.36]], "largest_force_eV_per_A": 0.038}, "run_times": ["structure search with the learned potential PET-MAD and D3 (166 atoms): 388 s on 16 vCPUs (AMD EPYC).", "r²SCAN+rVV10 relaxation of a slab in our DFT code, 7 runs (70 to 166 atoms): 69 to 3,261 s each on 16 vCPUs (Intel Xeon).", "r²SCAN+rVV10 single point of a slab in our DFT code, 3 runs (166 atoms): 271 to 491 s each on 60 vCPUs (AMD EPYC, Intel Xeon).", "r²SCAN+rVV10 single point of a slab in our DFT code, 4 runs (70 to 96 atoms): 62 to 153 s each on 16 vCPUs (Intel Xeon)."]}